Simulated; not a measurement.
{"material": "amorphous SiO₂/largely crystalline HfO₂ with an oxide layer of 75% Ho and 25% Ce", "family": "dipole layers between amorphous silica and largely crystalline hafnia", "design": {"dopant": "Ho", "codopant": "Ce", "share": 25}, "added_cations_1e14_per_cm2": {"Ce": 1.81, "Ho": 5.44}, "method": "Learned potentials made this structure. NEP89 quenched the two films, and PET-MAD relaxed them, and then, with every mass set to 25 u, melted the middle of the stack at 5000 K, held it at 3200 K for 4.5 ps, cooled it to 1400 K in 9 ps and then to 100 K, and relaxed it. r²SCAN in our DFT code at 500 eV (PAW, Γ point, dipole correction) then relaxed it for up to 12 steps, towards 0.12 eV/Å. Atoms tagged 0 stayed where the potentials put them, and those tagged 2 moved as one body. The undoped stacks' and crystalline oxides' values were calculated beforehand in our DFT code, with the same PAW files. A threshold shift is the vacuum step of a blank, which is the same stack with a layer of HfO₂, less this stack's. The learned potential is poor for open 4f shells, so it melted Y in place of Ho, and only the DFT relaxation tells the two apart. There Ho is trivalent, with its 4f electrons held in the core, so their levels are left out of the gap.", "check_against_measurements": "This method missed its check: for six elements, differences between mean shifts were 0.32 V off, where 0.25 was allowed and predicting no change gives 0.44. That supports a large change's direction, and not its size. The other quantities are unchecked. No measured shift was compared for Ce. No measured shift was compared for Ho.", "limits": "There is no silicon channel, gate metal or fixed charge, and the layer was put at the interface by hand. The potentials have no explicit long-range electrostatics. PET-MAD's energies favour large dipoles more than r²SCAN's do, so it probably exaggerates differences between layers. The slab's free faces can set its gap. The melt's height is fixed by an assumed volume for each oxide, which the added thickness mostly repeats.", "note": "This is one small glass. Its step scatters from glass to glass by 0.6 to 1.2 V, depending on the layer, so only the mean of many is a prediction. A state's shares are as our DFT code divides it among the atoms, and another division would give other shares.", "caution": "Some of these results are doubtful; see the notes after them.", "zero_of_the_shifts": "The blank only adds HfO₂ to HfO₂, which should shift nothing, yet its vacuum step lies 0.26 ± 0.05 V from that of the stack with no layer, for an unknown cause. So the zero of these shifts is unsure by about that much, and those from the blank were mostly more negative than the measured ones.", "threshold_shift_of_all_cells_V": {"mean": -0.411, "standard_error": 0.067, "cells": 126, "mean_from_the_stack_with_no_layer": -0.133}, "r2SCAN": {"vacuum_step_hafnia_less_silica_eV": -0.698, "slab_gap_eV": 0.984, "highest_filled_state_shares": {"O": 0.94, "Si": 0.01, "Hf": 0.04, "Ho": 0.01, "Ce": 0.0}, "lowest_empty_state_shares": {"O": 0.03, "Si": 0.0, "Hf": 0.0, "Ho": 0.0, "Ce": 0.96}, "threshold_shift_V": -0.827, "largest_force_left_eV_per_angstrom": 0.492, "dopants": {"Ce": {"effective_coordination_number": 4.94, "oxygen_bond_angstrom": 2.229, "share_of_its_oxygens_on_Si": 0.78, "share_of_its_oxygens_on_Hf": 0.22}, "Ho": {"effective_coordination_number": 5.49, "oxygen_bond_angstrom": 2.261, "share_of_its_oxygens_on_Si": 0.5, "share_of_its_oxygens_on_Hf": 0.64}}, "Si_O_Si_bridges": 39, "oxygens_on_one_Si": 18, "O_O_bonds": 0}, "structure_from_the_learned_potentials": {"cell_angstrom": [10.5, 10.5, 29.0], "elements": "O Si Si O O O Si O O O O Si O Si Si O Si Si O O O Si Si O O O O O O O O O Si O O O Si Si O O O Si O O O O Si O Si O Si O O O O Si O O Si Si O O Si Si O O Si O Si O O O Hf O O Hf O O Hf O O O Hf Hf Hf O O Hf O O Hf O O Hf O O O Hf O O O O O O Hf Hf O O O O O O O O O O O Hf Hf O O O O O O Hf Hf O O Hf O O Hf Hf Hf O O O O Hf O Hf Hf Hf O Ho Ho Ce O Ho Ho O O O O O O Ce O O O O O Ho Ho", "tags": "110111100111101011111011101101111001010000000011000001100111110010010000122122112221122122111222111111122111211212221221112122122211222221111221111111111111111111111", "positions_angstrom": [[1.359, 2.464, 9.516], [1.71, 7.924, 9.204], [0.545, 3.571, 8.69], [0.239, 2.348, 12.086], [0.065, 4.699, 9.778], [6.708, 8.8, 12.493], [6.452, 3.114, 15.726], [4.433, 6.752, 5.103], [5.133, 9.379, 5.599], [1.854, 5.573, 13.26], [4.888, 5.632, 9.376], [10.065, 6.129, 10.338], [9.117, 8.436, 13.142], [8.955, 9.348, 6.74], [4.466, 2.17, 11.517], [5.259, 4.156, 5.159], [9.344, 7.942, 14.677], [0.201, 5.668, 13.335], [10.249, 4.269, 13.894], [4.901, 1.278, 10.199], [6.329, 5.884, 12.06], [8.358, 6.497, 7.993], [2.511, 9.531, 11.624], [5.128, 3.643, 11.475], [2.908, 2.376, 11.761], [4.256, 7.725, 7.541], [8.686, 6.49, 9.571], [0.403, 7.484, 9.997], [6.817, 6.023, 7.917], [7.656, 3.644, 12.438], [8.078, 0.374, 12.89], [5.069, 1.504, 12.887], [5.816, 0.253, 9.336], [9.848, 2.943, 7.716], [9.446, 10.3, 7.954], [5.718, 9.209, 9.859], [4.066, 5.213, 5.537], [0.748, 1.58, 10.777], [5.896, 3.523, 7.57], [5.955, 1.586, 5.644], [10.474, 4.151, 5.426], [6.244, 3.152, 6.024], [1.408, 8.662, 7.777], [2.59, 8.597, 5.536], [10.284, 9.016, 5.814], [8.441, 7.936, 7.314], [6.595, 4.341, 11.5], [9.84, 1.141, 10.105], [6.064, 0.06, 6.258], [7.864, 3.404, 5.837], [1.165, 8.214, 6.244], [2.559, 4.74, 5.09], [1.379, 4.453, 7.593], [7.367, 0.732, 9.36], [4.04, 9.662, 12.137], [1.242, 4.994, 6.041], [0.971, 6.608, 6.072], [2.458, 6.5, 9.018], [8.234, 9.416, 12.215], [8.843, 0.091, 9.486], [8.688, 9.4, 10.642], [7.002, 4.252, 9.894], [9.262, 3.897, 6.501], [3.867, 6.323, 8.33], [1.558, 0.216, 11.132], [5.434, 0.229, 7.757], [4.122, 8.143, 5.942], [0.157, 6.909, 14.44], [6.134, 4.733, 8.631], [9.126, 5.378, 7.143], [7.634, 10.082, 6.1], [3.843, 5.244, 7.136], [2.498, 7.392, 14.101], [5.596, 7.693, 22.094], [5.595, 10.416, 21.9], [0.873, 2.748, 16.432], [9.096, 7.693, 22.092], [7.348, 5.207, 23.855], [9.098, 7.539, 19.416], [10.257, 4.446, 16.839], [9.098, 10.416, 21.901], [0.345, 2.766, 23.905], [9.096, 3.914, 23.482], [8.915, 3.588, 20.039], [4.116, 8.311, 16.91], [3.845, 5.207, 23.855], [9.094, 2.442, 22.092], [5.762, 5.7, 19.53], [3.845, 8.015, 23.907], [7.346, 2.765, 23.91], [9.124, 0.378, 19.695], [0.291, 1.193, 20.386], [0.433, 3.906, 19.985], [9.097, 9.163, 23.484], [0.347, 8.015, 23.907], [0.347, 10.458, 23.858], [9.013, 5.266, 18.942], [0.644, 5.237, 18.49], [6.612, 5.781, 17.669], [2.025, 3.79, 17.964], [6.907, 3.906, 19.881], [2.23, 6.465, 18.159], [5.262, 8.103, 18.626], [0.345, 5.208, 23.855], [2.097, 3.913, 23.482], [8.432, 5.565, 16.856], [2.712, 9.082, 18.384], [4.314, 7.178, 13.29], [7.346, 10.456, 23.857], [1.211, 1.177, 17.611], [5.688, 2.844, 17.149], [9.098, 5.167, 21.898], [3.932, 6.681, 20.304], [2.097, 10.416, 21.9], [5.597, 5.167, 21.899], [5.597, 2.442, 22.095], [3.983, 1.672, 20.219], [5.597, 3.914, 23.482], [7.346, 6.578, 22.382], [9.737, 9.125, 15.646], [7.362, 6.74, 20.304], [0.432, 6.838, 20.159], [2.097, 2.441, 22.092], [8.99, 2.126, 18.705], [3.846, 2.766, 23.908], [3.846, 1.327, 22.383], [5.627, 2.385, 19.214], [7.347, 8.015, 23.909], [2.095, 5.167, 21.899], [2.096, 9.163, 23.483], [9.722, 7.086, 17.584], [7.228, 1.181, 20.325], [0.345, 6.577, 22.381], [5.597, 9.163, 23.484], [0.345, 1.327, 22.382], [2.096, 7.693, 22.091], [3.846, 10.457, 23.858], [5.57, 0.45, 18.451], [10.256, 9.29, 19.036], [2.327, 7.664, 19.69], [6.91, 1.757, 14.97], [7.345, 1.327, 22.384], [3.846, 6.578, 22.381], [5.925, 9.644, 19.744], [4.212, 6.541, 15.918], [5.976, 6.114, 14.33], [1.975, 2.269, 19.559], [5.874, 0.025, 13.972], [8.113, 6.902, 15.178], [8.934, 2.381, 13.59], [3.918, 4.444, 16.828], [7.831, 3.986, 15.744], [4.521, 4.177, 18.993], [7.819, 9.206, 19.474], [2.742, 8.68, 10.209], [2.373, 8.547, 15.743], [5.378, 4.137, 14.996], [5.157, 7.807, 11.29], [1.791, 8.598, 12.742], [0.273, 1.865, 14.811], [2.525, 3.332, 15.475], [9.976, 6.048, 11.94], [5.187, 9.341, 15.622], [1.784, 3.162, 13.41], [0.816, 9.558, 17.064]]}, "structure_after_r2SCAN": {"cell_angstrom": [10.5, 10.5, 29.0], "elements": "O Si Si O O O Si O O O O Si O Si Si O Si Si O O O Si Si O O O O O O O O O Si O O O Si Si O O O Si O O O O Si O Si O Si O O O O Si O O Si Si O O Si Si O O Si O Si O O O Hf O O Hf O O Hf O O O Hf Hf Hf O O Hf O O Hf O O Hf O O O Hf O O O O O O Hf Hf O O O O O O O O O O O Hf Hf O O O O O O Hf Hf O O Hf O O Hf Hf Hf O O O O Hf O Hf Hf Hf O Ho Ho Ce O Ho Ho O O O O O O Ce O O O O O Ho Ho", "tags": "110111100111101011111011101101111001010000000011000001100111110010010000122122112221122122111222111111122111211212221221112122122211222221111221111111111111111111111", "positions_angstrom": [[1.317, 2.382, 9.41], [1.738, 7.963, 9.206], [0.545, 3.571, 8.69], [0.324, 2.388, 11.983], [0.11, 4.705, 9.78], [6.818, 8.661, 12.537], [6.671, 3.315, 15.362], [4.433, 6.752, 5.103], [5.133, 9.379, 5.599], [1.971, 5.597, 13.017], [4.897, 5.627, 9.373], [10.101, 6.144, 10.323], [9.37, 8.602, 12.943], [8.955, 9.348, 6.74], [4.481, 2.35, 11.452], [5.259, 4.156, 5.159], [9.595, 8.094, 14.479], [0.343, 5.68, 13.23], [10.476, 4.261, 13.818], [5.028, 1.366, 10.236], [6.56, 5.951, 11.954], [8.358, 6.497, 7.993], [2.717, 9.611, 11.537], [5.432, 3.61, 11.637], [3.017, 2.91, 11.315], [4.256, 7.725, 7.541], [8.718, 6.489, 9.561], [0.439, 7.506, 10.004], [6.817, 6.023, 7.917], [8.017, 3.735, 12.272], [8.01, 0.402, 12.644], [4.513, 1.605, 12.916], [5.905, 0.361, 9.313], [9.848, 2.943, 7.716], [9.446, 10.3, 7.954], [5.86, 9.317, 9.829], [4.066, 5.213, 5.537], [0.845, 1.55, 10.736], [5.896, 3.523, 7.57], [5.955, 1.586, 5.644], [10.474, 4.151, 5.426], [6.244, 3.152, 6.024], [1.408, 8.662, 7.777], [2.59, 8.597, 5.536], [10.284, 9.016, 5.814], [8.441, 7.936, 7.314], [6.832, 4.388, 11.483], [10.024, 0.814, 10.213], [6.064, 0.06, 6.258], [7.864, 3.404, 5.837], [1.165, 8.214, 6.244], [2.559, 4.74, 5.09], [1.379, 4.453, 7.593], [7.459, 0.86, 9.327], [4.273, 9.668, 11.984], [1.242, 4.994, 6.041], [0.971, 6.608, 6.072], [2.502, 6.536, 9.08], [8.26, 9.39, 12.104], [8.862, 0.055, 9.469], [8.549, 9.3, 10.499], [7.055, 4.256, 9.844], [9.262, 3.897, 6.501], [3.867, 6.323, 8.33], [1.914, 0.451, 11.227], [5.434, 0.229, 7.757], [4.122, 8.143, 5.942], [0.363, 6.987, 14.272], [6.134, 4.733, 8.631], [9.126, 5.378, 7.143], [7.634, 10.082, 6.1], [3.843, 5.244, 7.136], [2.658, 7.377, 13.919], [5.91, 8.019, 21.622], [5.909, 10.742, 21.429], [1.066, 2.991, 16.149], [9.409, 8.018, 21.621], [7.661, 5.532, 23.384], [9.357, 7.83, 18.969], [10.54, 4.757, 16.464], [9.412, 10.742, 21.43], [0.659, 3.091, 23.434], [9.41, 4.239, 23.011], [9.179, 3.758, 19.571], [4.249, 8.41, 16.56], [4.159, 5.533, 23.384], [9.408, 2.768, 21.621], [6.01, 5.955, 19.056], [4.159, 8.341, 23.436], [7.659, 3.091, 23.439], [9.487, 0.678, 19.159], [0.581, 1.55, 19.917], [0.674, 4.207, 19.566], [9.411, 9.488, 23.012], [0.66, 8.34, 23.435], [0.66, 10.783, 23.386], [9.247, 5.498, 18.54], [0.899, 5.57, 18.095], [6.774, 5.942, 17.156], [2.285, 4.154, 17.578], [7.177, 4.212, 19.384], [2.479, 6.873, 17.734], [5.594, 8.243, 18.11], [0.658, 5.533, 23.384], [2.41, 4.238, 23.01], [8.657, 5.681, 16.504], [3.05, 9.429, 17.967], [4.395, 7.159, 12.937], [7.659, 10.781, 23.386], [1.624, 1.501, 17.335], [5.867, 3.004, 16.762], [9.411, 5.492, 21.426], [4.191, 7.076, 19.843], [2.41, 10.741, 21.429], [5.91, 5.493, 21.428], [5.91, 2.768, 21.623], [4.259, 1.98, 19.801], [5.91, 4.239, 23.011], [7.659, 6.904, 21.91], [9.991, 9.318, 15.386], [7.593, 7.088, 19.815], [0.688, 7.153, 19.716], [2.41, 2.767, 21.621], [9.42, 2.41, 18.085], [4.16, 3.092, 23.437], [4.159, 1.652, 21.912], [5.917, 2.626, 18.844], [7.66, 8.34, 23.438], [2.409, 5.492, 21.428], [2.41, 9.488, 23.012], [9.89, 7.29, 17.165], [7.733, 1.717, 19.847], [0.659, 6.903, 21.91], [5.91, 9.489, 23.012], [0.658, 1.652, 21.911], [2.409, 8.019, 21.619], [4.16, 10.782, 23.387], [5.911, 0.633, 18.218], [10.603, 9.57, 18.526], [2.55, 8.051, 19.283], [6.925, 1.935, 14.54], [7.659, 1.653, 21.912], [4.159, 6.904, 21.91], [6.206, 9.68, 19.347], [4.208, 6.649, 15.508], [6.15, 6.58, 14.161], [2.292, 2.671, 19.175], [5.866, 0.174, 13.634], [8.339, 7.06, 14.886], [9.109, 2.421, 13.5], [4.168, 4.573, 16.431], [8.156, 3.938, 15.495], [4.754, 4.428, 18.605], [8.14, 9.538, 19.076], [2.784, 8.836, 10.079], [2.595, 8.794, 15.377], [5.742, 4.486, 14.707], [5.341, 7.761, 11.096], [1.978, 8.648, 12.589], [0.478, 1.83, 14.689], [2.745, 3.47, 15.154], [9.988, 6.06, 11.918], [5.45, 9.165, 15.157], [1.981, 3.207, 13.152], [1.16, 9.994, 16.589]]}, "notes_on_the_results": {"known_limit": "Where our DFT code holds a lanthanide's 4f shell in the core, it uses pslibrary's PAW files with an added f projector. That projector was set by agreement with VASP, so a repeat in VASP isn't wholly independent. "}, "run_times": ["melt and quench of 2 cells with the learned potential PET-MAD, 64 runs (165 atoms): 2,097 to 5,542 s each on 4 vCPUs (AMD EPYC, Intel Xeon).", "r²SCAN relaxation in our DFT code, 128 runs (165 atoms): 341 to 6,477 s each on 16 vCPUs (AMD EPYC, Intel Xeon).", "HSE06 single point in our DFT code, 4 runs (165 atoms): 601 to 777 s each on 16 vCPUs (AMD EPYC)."]}